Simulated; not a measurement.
{"formula": "RbK3As2O5", "space_group": "Cm", "property": "band gap", "method": {"name": "HSE06, without phonons or spin–orbit coupling, but for the values that name the coupling", "program": "dft", "known_error": "In our tests on crystals other than halides to which it gave 4 to 6 eV, HSE06 missed 14 measured band gaps by 0.4 eV on average, nearly always too narrow, and 28 edges of absorption by as much, either way."}, "notes": ["Coordinates of k are in the reciprocal axes of the conventional cell."], "values": {"band_gap_eV": 4.55, "gap_type": "indirect", "valence_top_at": "zone-boundary point k = (1, 0, 0)", "conduction_bottom_at": "Γ", "least_direct_gap_eV": 4.62, "least_direct_gap_at": "Γ", "band_gap_with_spin_orbit_eV": 4.55}, "structure": {"cell": {"a": 9.362, "b": 6.345, "c": 7.441, "beta": 99.36}, "sites": [["Rb", "2a", 0, 0, 0], ["K", "2a", 0.0037, 0, 0.5081], ["K", "2a", 0.3313, 0, 0.3548], ["K", "2a", 0.6614, 0, 0.6481], ["As", "2a", 0.3669, 0, 0.8371], ["As", "2a", 0.6591, 0, 0.1976], ["O", "2a", 0.5588, 0, 0.9627], ["O", "4b", 0.0869, 0.2868, 0.2973], ["O", "4b", 0.3825, 0.2124, 0.6959]], "relaxed_in": "r²SCAN", "starting_structure": "a calculated one from the Open Quantum Materials Database"}, "ground_state": {"method": "r²SCAN", "program": "dft", "energy_above_hull_meV_per_atom": 27, "band_gap_eV": 3.75, "magnetic_order": "none"}, "notes_on_the_results": {"notes": ["Spin–orbit coupling doesn't change the gap in r²SCAN on this structure, and so is taken not to change HSE06's."]}, "run_times": {"this_property": ["HSE06 single point with band energies (11 atoms, 30 k-points, bands at 4 k-points): 14 s on 16 vCPUs (AMD EPYC).", "r²SCAN+SOC single point with band energies (11 atoms, 48 k-points, with a search for the band edges over many further k-points): 20 s on 16 vCPUs (AMD EPYC).", "Together these used 9.1 vCPU-minutes.", "Of these, the runs added for a study of the band edges with spin–orbit coupling (methods run: r²SCAN+SOC) used 5.3 vCPU-minutes.", "A calculation may also rest on runs that weren't added for it."]}}